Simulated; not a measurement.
{"formula": "LiScPaS4", "space_group": "Imma", "property": "electric field gradients and quadrupole couplings", "method": {"name": "r²SCAN", "program": "dft", "known_error": "In our tests on 74 crystals, none a known magnet or with a U, 83 quadrupole couplings lay typically 10% from the measured ones, but small ones can be far off, and in four salts with nearly degenerate d orbitals Fe's Mössbauer splittings were mostly 1.6 to 3 times too large."}, "notes": ["The gradients are for atoms at rest. Vzz is the tensor's principal value of largest size. A coupling is the size of eQVzz/h, for the isotope's tabulated quadrupole moment Q (Stone, IAEA, INDC(NDS)-0833, 2021). A site's number counts its element's sites in the structure's order.", "Spin–orbit coupling is left out, which can move the gradients at and beside Pa. In our tests it moved some heavy elements' by next to nothing, and Bi's in Bi₂Se₃ by over half.", "The gradients are those of the magnetic state, whose order, uneven filling of the orbitals or slight distortion can give a site a gradient or an asymmetry that the structure's symmetry forbids. Where it makes a site's atoms differ, the largest is given. An NQR line leaves out the hyperfine field of that order, which would split it.", "The remaining notes are on the crystal's structure and ground state.", "Few compounds of Pa have been made, so a missing competing phase is likelier than usual.", "A partly filled 5f shell has several states in r²SCAN, and a calculation can end in one that is up to 0.1 eV per atom above the lowest, with another gap and another ranking of the magnetic orders.", "r²SCAN puts the filled 5f levels of protactinium too high and the empty ones too low, so the real gap may be much wider than r²SCAN's.", "r²SCAN can choose the wrong magnetic order, or give one to a crystal that really has none."], "caution": "The crystal's structure or ground state is in some doubt; see the notes after the results.", "values": {"sites": {"Li": {"Vzz_1e21_V_per_m2": -0.036, "asymmetry": 0.61, "isotope": "7Li", "quadrupole_coupling_size_MHz": 0.035, "highest_NQR_line_MHz": 0.018}, "Sc": {"Vzz_1e21_V_per_m2": 0.41, "asymmetry": 0.14, "Vzz_axis": "along c (towards a neighbouring S)", "isotope": "45Sc", "quadrupole_coupling_size_MHz": 2.2, "highest_NQR_line_MHz": 0.471}, "Pa": {"Vzz_1e21_V_per_m2": null}, "S1": {"Vzz_1e21_V_per_m2": -2.14, "asymmetry": 0.21, "isotope": "33S", "quadrupole_coupling_size_MHz": 3.58, "highest_NQR_line_MHz": 1.8}, "S2": {"Vzz_1e21_V_per_m2": 1.92, "asymmetry": 0.34, "isotope": "33S", "quadrupole_coupling_size_MHz": 3.22, "highest_NQR_line_MHz": 1.64}}}, "structure": {"cell": {"a": 7.532, "b": 8.119, "c": 10.909}, "sites": [["Li", "4e", 0, 0.25, 0.6369], ["Sc", "4c", 0.25, 0.25, 0.25], ["Pa", "4a", 0, 0, 0], ["S", "8h", 0, 0.0281, 0.2482], ["S", "8i", 0.2442, 0.25, 0.0103]], "relaxed_in": "r²SCAN", "starting_structure": "a calculated one from the Alexandria database"}, "ground_state": {"method": "r²SCAN", "program": "dft", "energy_above_hull_meV_per_atom": 46, "magnetic_order": "ferromagnetic", "kind_of_order_is_decided_in_this_method": false}, "notes_on_the_results": {"notes": ["In 10²¹ V/m², Vzz comes out as −17.9 (asymmetry 0.37) at Pa. That isn't given as a value, since the f shell may be partly filled, and this calculation can't be relied on for which of its orbitals are filled.", "Among the atoms of Sc, Vzz lies along 2 different directions.", "The remaining notes are on the crystal's structure and ground state.", "The ground state's moments on protactinium are the spins alone, without the orbital moments that spin–orbit coupling brings. The real moments on protactinium, and their order, may be quite different, or they may vanish.", "The magnetic order is undecided, since the lowest states are too close to rank with confidence.", "The gap depends on the order: in r²SCAN and on the same k-points, another state, with opposed spins and no net moment, has a gap of 0.25 eV."]}, "run_times": {"this_property": ["r²SCAN single point with electric field gradients, 2 runs (14 atoms, spin-polarised): 4.3 min (288 k-points) and 7.7 min (576 k-points) on 16 vCPUs (Intel Xeon)."]}}